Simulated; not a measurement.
{"material": "amorphous Hf₄₀Y₂₈Ta₂₇La₅ oxide", "nominal_atomic_percent": {"Hf": 13.47, "La": 1.68, "O": 66.33, "Ta": 9.09, "Y": 9.43}, "how_its_cells_were_made": "The learned potential PET-MAD-S 1.6 cooled 6 melts of about 99 atoms (starting temperature 4200 to 4500 K) at 93 to 99 K/ps, with its pressure corrected to DFT's, to 45% of their starting temperature, and then to 300 K in a few ps. VASP, in r²SCAN+rVV10 without spin, then relaxed each glass's atoms and volume at 0 K. Springs kept the hot anions from pairing. So fast a quench leaves more disorder than a real glass has, and the composition may really crystallise or unmix.", "cells": 6, "density": {"method": "The volume that VASP's r²SCAN+rVV10 gave after the learned potential's quench.", "known_error": "It was 4% from the measured density (root mean square) in 45 oxide glasses and dense films.", "g_per_cm3": 7.9}, "thermal_conductivity": {"method": "Calculated by the harmonic theory of Allen and Feldman, in r²SCAN+rVV10 without spin, by our plane-wave PAW DFT code. That relaxed each cell's atoms again at its volume, to 0.003 eV/Å, and found its force constants by perturbation theory, at 500 eV and Γ. They were interpolated to 4×4×4 wavevectors, with the long-ranged forces of the Born charges. A mode's diffusivity sums its couplings to the others by the heat flux, and we gave that sum's delta function a Gaussian's standard deviation of 1 to 1.1 meV, which is four spacings of the lower half of the modes. The modes have Bose–Einstein statistics, and the structure is frozen at every temperature. Anharmonicity, the long free paths of sound waves, any electrons' heat and a film's interfaces are left out.", "known_error": "It usually reads low, and it failed its check on films. For about 55 bulk oxide glasses at room temperature, it gave a median 0.8 of the measured value, and 0.65 to 1.1 for eight in ten. About a quarter of those were measured as diffusivities, which we multiplied by our own heat capacities. For 19 oxide and nitride films the median was 0.8 too, but that range was 0.5 to 1.6, and it predicted the changes between one laboratory's films no better than assuming none. In–Zn and In–Ga–Zn oxides read 0.45 to 0.75, and no oxide of Hf or Zr could be checked. Other temperatures are nearly unchecked, and the cold values can be much lower still, as Si₃N₄'s was at 100 K.", "numerical_tests": "In tests on three to fourteen oxide cells each, other k-points, a higher cutoff or HSE06 moved the value at 300 K by under 2%. Twice the atoms moved Al₂O₃'s by 2%, and SiO₂'s by −1 ± 8%. VASP's force constants, with our own sum, agreed within 3% in two cells.", "cautions": ["Some of these results are doubtful; see the notes after them."], "at_300_k_w_per_m_k": 0.812, "its_standard_error_over_the_cells": 0.02, "by_cell_at_300_k_w_per_m_k": {"1": 0.829, "2": 0.801, "3": 0.734, "4": 0.851, "5": 0.845, "6": 0.813}, "thermal_diffusivity_at_300_k_mm2_per_s": 0.333, "by_temperature_w_per_m_k": {"100 K": 0.413, "150 K": 0.564, "200 K": 0.676, "250 K": 0.755, "300 K": 0.812, "400 K": 0.883, "500 K": 0.922, "600 K": 0.946}, "notes_on_the_results": {"cautions": ["In cells 1 and 6, some interpolated modes away from Γ are imaginary, and are left out."]}}, "minimum_thermal_conductivity": {"method": "Cahill and Pohl's formula, for comparison, with the speeds of sound from Voigt's averages of VASP's r²SCAN+rVV10 elastic constants. For those a learned potential proposed how the ions follow a strain.", "known_error": "For about 75 oxides and nitrides, the value at 300 K was a median 1.0 times the measured one, and 0.7 to 1.6 for eight in ten. Such cells' Young's moduli average about a fifth under the measured ones, so the speeds are probably a tenth low.", "longitudinal_and_transverse_speeds_km_per_s": [4.74, 2.45], "at_300_k_w_per_m_k": 0.88, "at_high_temperature_w_per_m_k": 0.97}, "thermodynamics": {"method": "Our harmonic sums over the same r²SCAN+rVV10 modes of our DFT code, at constant volume.", "known_error": "They weren't checked against measurements. They leave out anharmonicity, expansion, the glass transition and the configurational entropy.", "heat_capacity_j_per_g_k": {"100 K": 0.134, "150 K": 0.197, "200 K": 0.246, "250 K": 0.282, "300 K": 0.309, "400 K": 0.342, "500 K": 0.361, "600 K": 0.373}, "vibrational_entropy_at_300_k_j_per_k_and_mole_of_atoms": 20.9, "zero_point_energy_mev_per_atom": 66.2}, "vibrations": {"method": "Our sums over the same harmonic r²SCAN+rVV10 modes and Allen–Feldman diffusivities of our DFT code, with the cells pooled. A participation ratio is 1 where all atoms share a mode's energy equally.", "known_error": "They weren't checked against measurements. In four cells of various glasses, VASP's wavenumbers agreed within about 5 cm⁻¹ (root mean square). So small a cell describes the lowest band poorly, and overstates a localised mode's participation ratio.", "columns": ["per cent of the modes", "their mean diffusivity in mm²/s", "per cent of the conductivity at 300 K", "their mean participation ratio at Γ", "per cent of the infrared intensity at Γ, by the Born charges of every cell"], "by_wavenumber_per_cm": {"0 to 50": [2.1, 0.781, 6.5, 0.18, 0.2], "50 to 100": [8.3, 0.465, 15.0, 0.24, 0.9], "100 to 150": [10.2, 0.391, 15.3, 0.28, 1.9], "150 to 200": [9.4, 0.332, 11.6, 0.34, 4.2], "200 to 250": [8.7, 0.276, 8.6, 0.36, 6.7], "250 to 300": [7.8, 0.274, 7.2, 0.37, 11.5], "300 to 350": [7.0, 0.3, 6.8, 0.35, 13.9], "350 to 400": [6.8, 0.304, 6.3, 0.33, 12.6], "400 to 450": [7.0, 0.29, 5.7, 0.31, 10.9], "450 to 500": [6.3, 0.279, 4.6, 0.29, 7.7], "500 to 550": [5.8, 0.264, 3.6, 0.25, 6.7], "550 to 600": [5.0, 0.271, 3.0, 0.25, 6.8], "600 to 650": [4.0, 0.294, 2.3, 0.25, 5.7], "650 to 700": [3.2, 0.27, 1.5, 0.22, 3.3], "700 to 750": [2.7, 0.271, 1.2, 0.19, 2.7], "750 to 800": [2.5, 0.181, 0.6, 0.15, 1.5], "800 to 850": [1.6, 0.131, 0.3, 0.1, 1.5], "850 to 900": [0.9, 0.041, 0.0, 0.05, 0.8], "900 to 950": [0.6, 0.031, 0.0, 0.03, 0.5]}}, "dielectric_response": {"method": "Perturbation theory in r²SCAN+rVV10 by our DFT code, on a shifted 2×2×2 mesh, with the ions' part from the harmonic modes at Γ. One soft mode can dominate that part in a cell, so these are medians over every cell.", "known_error": "These weren't themselves checked against measurements. In 356 oxide cells both constants were a median 2% above those of a method in VASP, whose static constant erred by about 25% against measured oxides. That one was 1.6 to 1.8 times too high for five of nine films with much La or Zr, and only 0.4 to 0.6 of the four highest measured constants, those of Nb₂O₅, SrTa₂O₆, LaLuO₃ and a bismuth borate.", "electronic_dielectric_constant": 4.31, "static_dielectric_constant": 20.9, "mean_born_charges_e": {"Hf": 4.99, "La": 4.35, "O": -2.46, "Ta": 5.67, "Y": 3.96}}, "run_times": ["r²SCAN+rVV10 relaxation, perturbation theory with a field and Allen–Feldman sums in our DFT code, 6 runs (98 to 101 atoms): 638 to 744 s each on 16 vCPUs (AMD EPYC)."]}